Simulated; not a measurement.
{"formula": "Rh2MnGe", "space_group": "Fm-3m", "property": "relaxed structure and ground state", "method": {"name": "LAK", "program": "VASP 6.6.1", "in_general": "The crystal is relaxed with density functional theory in VASP, a plane-wave PAW code, using LAK, a meta-GGA functional, with spin. DFT starts from a learned potential's guess (PET-MAD or PET-OMat) where that lies near the starting structure, and from the starting structure too where the guess goes far. A few collinear magnetic orders are tried wherever a moment survives, and the relaxation keeps the starting symmetry unless such an order lowers it. All this is at 0 K, for perfectly ordered crystals, without zero-point energy, spin–orbit coupling, a Hubbard U or long-range dispersion forces. VASP gives the energies, forces and stresses, and our own optimiser moves the atoms and the cell, with the stress corrected for the finite cutoff."}, "structure": {"cell": {"a": 6.132}, "sites": [["Rh", "8c", 0.25, 0.25, 0.25], ["Mn", "4a", 0, 0, 0], ["Ge", "4b", 0.5, 0.5, 0.5]], "relaxed_in": "LAK", "starting_structure": "a calculated one from the Materials Project", "before_relaxation": {"space_group": "Fm-3m", "cell": {"a": 6.041}, "sites": [["Rh", "8c", 0.25, 0.25, 0.25], ["Mn", "4a", 0, 0, 0], ["Ge", "4b", 0.5, 0.5, 0.5]]}}, "values": {"volume_Å3_per_atom": 14.41, "density_g_per_cm3": 9.61, "formation_energy_eV_per_atom": -0.614, "band_gap_eV": 0.0, "magnetic_order": "ferromagnetic", "net_spin_moment_μB_per_formula_unit": 5.05, "largest_atomic_spin_moment_μB": 3.96}, "notes_on_the_results": {"notes": ["Relaxed Rh₂MnGe: space group Fm-3m, 4 atoms in the primitive cell, 14.41 Å³ per atom, 9.61 g/cm³", "Neighbours: Rh has 4 Mn at 2.66 Å, 4 Ge at 2.66 Å and 6 Rh at 3.07 Å. Mn has 8 Rh at 2.66 Å and 6 Ge at 3.07 Å. Ge has 8 Rh at 2.66 Å and 6 Mn at 3.07 Å.", "Formation energy: −0.614 eV per atom, from fcc Rh (space group Fm-3m), antiferromagnetic δ-Mn (space group Im-3m, not its usual form) and Ge (space group Fd-3m).", "Magnetism: ferromagnetic, with a net moment of 5.05 μB per formula unit (μ₀M = 1.021 T). The moments within atomic spheres, whose radii are about 0.4 of each atom's shortest bond and so grow with it, are Rh 0.61, Mn 3.96 μB.", "This is the lowest state found from six collinear starts. On the structure relaxed from parallel spins, rougher runs with fewer k-points give the states these energies in meV per Mn, by the share of Mn–Mn pairs that are opposed: parallel, 0; 1/4 at 4.34 Å and half at 6.13 Å, +156; half at 4.34 Å and all at 6.13 Å, +216; 2/3 at 4.34 Å and 1/3 at 6.13 Å, +223. With each relaxed and with the full k-points, the best other state of short period lies 233 meV per Mn higher. An order that turns over less often, as with two layers up and two down, or unevenly, as with one spin in four, lies closer to parallel spins, at +156 meV per Mn in the rougher runs, but isn't counted as the best other state. The list leaves out further states, from +229 up.", "Band gap (LAK): none, so it is a metal. The density of states at the Fermi level, averaged over about 0.1 eV, is 0.26 per eV per atom. Its spin polarisation is 85%, in favour of the majority spin."]}, "run_times": {"this_calculation": ["VASP, LAK single point, 6 runs (spin-polarised, light settings): from 67 s (4 atoms, 5×5×5 k-mesh) to 4.8 min (8 atoms, 256 k-points) on 4 vCPUs (AMD EPYC), summing to 14 min.", "VASP, LAK single point, 3 runs (spin-polarised): from 9.3 min (8 atoms, 500 k-points) to 18 min (16 atoms, 128 k-points, light settings) on 16 vCPUs (AMD EPYC), summing to 37 min.", "The learned potential PET-OMat, finite-difference Hessian to precondition DFT's relaxation, 3 runs: from 8 s (4 atoms) to 11 s (8 atoms) on 4 vCPUs (Intel Xeon), summing to 27 s.", "VASP, LAK relaxation (4 atoms, 7×7×7 k-mesh, spin-polarised, 4 steps): 4.8 min on 4 vCPUs (AMD EPYC).", "VASP, LAK relaxation, 2 runs (spin-polarised, 3 steps): 7.1 min (4 atoms, 12×12×12 k-mesh) and 13 min (8 atoms, 500 k-points) on 16 vCPUs (AMD EPYC).", "VASP, LAK single point with band energies (4 atoms, 12×12×12 k-mesh, bands at 72 k-points, spin-polarised): 6.2 min on 16 vCPUs (AMD EPYC).", "Together these used 18 vCPU-hours."]}}